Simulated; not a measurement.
{"formula": "C17H15N3O4S", "space_group": "P-1", "property": "electric field gradients and quadrupole couplings", "method": {"name": "r²SCAN+rVV10", "program": "dft", "known_error": "In our tests on 74 crystals, 83 quadrupole couplings of various elements lay typically 10% from the measured ones, and within 25% four times in five, though small ones can be far off."}, "notes": ["The gradients are for atoms at rest. Vzz is the tensor's principal value of largest size. A coupling is the size of eQVzz/h, for the isotope's tabulated quadrupole moment Q (Stone, IAEA, INDC(NDS)-0833, 2021). A site's number counts its element's sites in the structure's order.", "Our tests had no ²H, and no ¹⁴N in a molecule. Where water or a CH₃, NH₃ or NH₄ group turns, a measured coupling is an average, and can be far smaller.", "The remaining notes are on the crystal's structure and ground state.", "In a crystal of molecules, the gap in r²SCAN+rVV10 was typically 35 to 45% narrower than by G₀W₀ in our tests."], "caution": "Some of these results are doubtful; see the notes after them.", "values": {"sites": {"C1": {"Vzz_1e21_V_per_m2": -1.8, "asymmetry": 0.85}, "C2": {"Vzz_1e21_V_per_m2": 4.05, "asymmetry": 0.22}, "C3": {"Vzz_1e21_V_per_m2": -3.19, "asymmetry": 0.05}, "C4": {"Vzz_1e21_V_per_m2": 0.68, "asymmetry": 0.35}, "C5": {"Vzz_1e21_V_per_m2": -3.01, "asymmetry": 0.07}, "C6": {"Vzz_1e21_V_per_m2": 0.8, "asymmetry": 0.23}, "C7": {"Vzz_1e21_V_per_m2": -1.89, "asymmetry": 0.77}, "C8": {"Vzz_1e21_V_per_m2": 3.06, "asymmetry": 0.27}, "C9": {"Vzz_1e21_V_per_m2": 2.34, "asymmetry": 0.47}, "C10": {"Vzz_1e21_V_per_m2": -2.13, "asymmetry": 0.62}, "C11": {"Vzz_1e21_V_per_m2": 2.71, "asymmetry": 0.16}, "C12": {"Vzz_1e21_V_per_m2": 2.89, "asymmetry": 0.3}, "C13": {"Vzz_1e21_V_per_m2": -2.74, "asymmetry": 0.89}, "C14": {"Vzz_1e21_V_per_m2": 2.78, "asymmetry": 0.06}, "C15": {"Vzz_1e21_V_per_m2": 3.75, "asymmetry": 0.14}, "C16": {"Vzz_1e21_V_per_m2": 3.02, "asymmetry": 0.09}, "C17": {"Vzz_1e21_V_per_m2": 2.89, "asymmetry": 0.25}, "H1": {"Vzz_1e21_V_per_m2": 2.82, "asymmetry": 0.01, "isotope": "2H", "quadrupole_coupling_size_MHz": 0.195, "highest_NQR_line_MHz": 0.147}, "H2": {"Vzz_1e21_V_per_m2": 2.91, "asymmetry": 0.1, "isotope": "2H", "quadrupole_coupling_size_MHz": 0.201, "highest_NQR_line_MHz": 0.156}, "H3": {"Vzz_1e21_V_per_m2": 2.75, "asymmetry": 0.03, "isotope": "2H", "quadrupole_coupling_size_MHz": 0.19, "highest_NQR_line_MHz": 0.144}, "H4": {"Vzz_1e21_V_per_m2": 2.85, "asymmetry": 0.05, "isotope": "2H", "quadrupole_coupling_size_MHz": 0.197, "highest_NQR_line_MHz": 0.15}, "H5": {"Vzz_1e21_V_per_m2": 2.95, "asymmetry": 0.04, "isotope": "2H", "quadrupole_coupling_size_MHz": 0.204, "highest_NQR_line_MHz": 0.155}, "H6": {"Vzz_1e21_V_per_m2": 2.8, "asymmetry": 0.04, "isotope": "2H", "quadrupole_coupling_size_MHz": 0.194, "highest_NQR_line_MHz": 0.147}, "H7": {"Vzz_1e21_V_per_m2": 2.79, "asymmetry": 0.04, "isotope": "2H", "quadrupole_coupling_size_MHz": 0.193, "highest_NQR_line_MHz": 0.146}, "H8": {"Vzz_1e21_V_per_m2": 2.83, "asymmetry": 0.04, "isotope": "2H", "quadrupole_coupling_size_MHz": 0.196, "highest_NQR_line_MHz": 0.149}, "H9": {"Vzz_1e21_V_per_m2": 2.89, "asymmetry": 0.05, "isotope": "2H", "quadrupole_coupling_size_MHz": 0.2, "highest_NQR_line_MHz": 0.152}, "H10": {"Vzz_1e21_V_per_m2": 2.78, "asymmetry": 0.04, "isotope": "2H", "quadrupole_coupling_size_MHz": 0.192, "highest_NQR_line_MHz": 0.146}, "H11": {"Vzz_1e21_V_per_m2": 2.87, "asymmetry": 0.08, "isotope": "2H", "quadrupole_coupling_size_MHz": 0.198, "highest_NQR_line_MHz": 0.152}, "H12": {"Vzz_1e21_V_per_m2": 2.88, "asymmetry": 0.04, "isotope": "2H", "quadrupole_coupling_size_MHz": 0.199, "highest_NQR_line_MHz": 0.151}, "H13": {"Vzz_1e21_V_per_m2": 2.98, "asymmetry": 0.04, "isotope": "2H", "quadrupole_coupling_size_MHz": 0.206, "highest_NQR_line_MHz": 0.156}, "H14": {"Vzz_1e21_V_per_m2": 2.8, "asymmetry": 0.06, "isotope": "2H", "quadrupole_coupling_size_MHz": 0.193, "highest_NQR_line_MHz": 0.148}, "H15": {"Vzz_1e21_V_per_m2": 2.88, "asymmetry": 0.07, "isotope": "2H", "quadrupole_coupling_size_MHz": 0.199, "highest_NQR_line_MHz": 0.153}, "O1": {"Vzz_1e21_V_per_m2": 11.3, "asymmetry": 0.22, "isotope": "17O", "quadrupole_coupling_size_MHz": 6.97, "highest_NQR_line_MHz": 2.07}, "O2": {"Vzz_1e21_V_per_m2": 11.4, "asymmetry": 0.16, "isotope": "17O", "quadrupole_coupling_size_MHz": 7.03, "highest_NQR_line_MHz": 2.1}, "O3": {"Vzz_1e21_V_per_m2": -22.1, "asymmetry": 0.7, "isotope": "17O", "quadrupole_coupling_size_MHz": 13.7, "highest_NQR_line_MHz": 3.8}, "O4": {"Vzz_1e21_V_per_m2": -22.1, "asymmetry": 0.68, "isotope": "17O", "quadrupole_coupling_size_MHz": 13.7, "highest_NQR_line_MHz": 3.82}, "N1": {"Vzz_1e21_V_per_m2": -7.7, "asymmetry": 0.19, "Vzz_axis": "at 87° to its shortest bond (to C)", "isotope": "14N", "quadrupole_coupling_size_MHz": 3.8, "highest_NQR_line_MHz": 3.03}, "N2": {"Vzz_1e21_V_per_m2": -7.45, "asymmetry": 0.23, "Vzz_axis": "at 52° to its shortest bond (to C)", "isotope": "14N", "quadrupole_coupling_size_MHz": 3.68, "highest_NQR_line_MHz": 2.97}, "N3": {"Vzz_1e21_V_per_m2": -2.39, "asymmetry": 0.11, "Vzz_axis": "at 61° to its shortest bond (to O)", "isotope": "14N", "quadrupole_coupling_size_MHz": 1.18, "highest_NQR_line_MHz": 0.916}, "S": {"Vzz_1e21_V_per_m2": 8.12, "asymmetry": 0.12, "isotope": "33S", "quadrupole_coupling_size_MHz": 13.6, "highest_NQR_line_MHz": 6.83}}}, "structure": {"cell": {"a": 7.159, "b": 9.186, "c": 12.96, "alpha": 67.66, "beta": 85.75, "gamma": 73.79}, "sites": [["C", "2i", 0.0143, 0.2734, 0.2995], ["C", "2i", 0.0929, 0.1124, 0.3527], ["C", "2i", 0.0783, 0.6198, 0.643], ["C", "2i", 0.185, 0, 0.2951], ["C", "2i", 0.2084, 0.3857, 0.6145], ["C", "2i", 0.2077, 0.7996, 0.9095], ["C", "2i", 0.2216, 0.5253, 0.5205], ["C", "2i", 0.2678, 0.3507, 0.9862], ["C", "2i", 0.2791, 0.2278, 0.6157], ["C", "2i", 0.2791, 0.288, 0.9029], ["C", "2i", 0.3124, 0.5082, 0.4256], ["C", "2i", 0.3692, 0.2118, 0.521], ["C", "2i", 0.3862, 0.3494, 0.4293], ["C", "2i", 0.3794, 0.8345, 0.058], ["C", "2i", 0.3865, 0.7719, 0.9745], ["C", "2i", 0.4346, 0.3198, 0.0474], ["C", "2i", 0.4548, 0.1936, 0.8809], ["H", "2i", 0.0911, 0.0599, 0.4432], ["H", "2i", 0.0224, 0.3278, 0.2099], ["H", "2i", 0.1035, 0.9101, 0.3084], ["H", "2i", 0.0794, 0.872, 0.9357], ["H", "2i", 0.1303, 0.4222, 1.0033], ["H", "2i", 0.1931, 0.0658, 0.2056], ["H", "2i", 0.2243, 0.8611, 0.8202], ["H", "2i", 0.185, 0.682, 0.9205], ["H", "2i", 0.2649, 0.121, 0.686], ["H", "2i", 0.3314, 0.9297, 0.3307], ["H", "2i", 0.2413, 0.9056, 0.0756], ["H", "2i", 0.3274, 0.6122, 0.3528], ["H", "2i", 0.4274, 0.0916, 0.5186], ["H", "2i", 0.427, 0.3693, 0.1118], ["H", "2i", 0.4622, 0.1426, 0.8173], ["O", "2i", 0.0534, 0.183, 0.8153], ["O", "2i", 0.0922, 0.57, 0.1395], ["O", "2i", 0.4582, 0.8161, 0.6654], ["O", "2i", 0.4779, 0.5575, 0.7422], ["N", "2i", 0.1145, 0.4475, 0.6928], ["N", "2i", 0.1403, 0.6659, 0.541], ["N", "2i", 0.49, 0.3236, 0.3341], ["S", "2i", 0.0689, 0.3296, 0.8248]], "relaxed_in": "r²SCAN+rVV10", "starting_structure": "a measured one from the Crystallography Open Database"}, "ground_state": {"method": "r²SCAN+rVV10", "program": "dft", "energy_above_hull_meV_per_atom": 319, "magnetic_order": "none"}, "notes_on_the_results": {"notes": ["By Löwdin's projections, N1's p orbital along the axis of Vzz holds 1.58 electrons, and the two across it 1.22 each on average; N2's p orbital along the axis of Vzz holds 1.57 electrons, and the two across it 1.17 each on average; N3's p orbital along the axis of Vzz holds 1.13 electrons, and the two across it 1.06 each on average. These counts move charge from anions to cations, so they compare only between sites with like neighbours, and to about 0.03 electron. In our tests such counts followed large changes of a gradient, but not always those of about 10%.", "Where the asymmetry is near 1, Vzz's sign and axis say little.", "The remaining notes are on the crystal's structure and ground state.", "Its volume ends 9% smaller than in the measured structure from which it began. The calculation leaves out thermal and zero-point expansion."]}, "run_times": {"this_property": ["r²SCAN+rVV10 single point with electric field gradients (80 atoms, 64 k-points): 39 s on 16 vCPUs (Intel Xeon).", "r²SCAN+rVV10 single point (80 atoms, 64 k-points): 73 s on 16 vCPUs (Intel Xeon).", "Together these used 30 vCPU-minutes."]}}